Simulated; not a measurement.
{"formula": "BiSb2", "space_group": "C2/m", "property": "optical response and colour of a metal", "method": {"name": "r²SCAN+rVV10", "program": "dft", "known_error": "In our tests on 21 metals, its reflectance near 633 nm missed the measured one by 4 percentage points in the median, but by 19 to 28 in copper, TiN and AuAl₂, and in an earlier test by 38 in VN."}, "notes": ["The spectrum is that of independent particles, without local fields or spin–orbit coupling. The free electrons' damping isn't calculated, but taken as 0.1 eV. The transitions between bands are smeared by 0.1 eV, and their lifetimes, which would smooth peaks and dips, are left out.", "A reflectance is a flat surface's at normal incidence, and the colour is that of its mirror reflection in daylight. They and ε are means over polarisations. The film is free-standing and has that mean ε, and the sunlight is AM1.5G. The sphere is far smaller than the wavelength, and a value for a range is a mean over photon energy.", "Local fields would change ε most for light polarised perpendicular to its layers."], "caution": "The crystal's structure or ground state is in some doubt; see the notes after the results.", "values": {"unscreened_plasma_energy_of_free_electrons_eV": null, "polarisation_of_plasmon_and_onset": "none, as they are those of the mean ε", "lowest_plasmon_eV": null, "interband_onset_eV": null, "reflectance_percent": {"450 nm": 59, "550 nm": 54, "633 nm": 54, "650 nm": 53}, "permittivity_at_633_nm": {"ε1": 24, "ε2": 27}, "interband_ε2": {"0.5 eV": 5.6, "0.75 eV": 6.3, "1 eV": 7.9, "1.25 eV": 11, "1.5 eV": 18, "2 eV": 28, "3 eV": 26, "5 eV": 6.0}, "colour_CIELAB": {"L*": 79, "a*": 1, "b*": -3, "C*": 3}, "sunlight_absorbed_by_an_opaque_piece_percent": 48, "daylight_through_a_10_nm_film_percent": 14, "width_of_hyperbolic_range_eV": 0.0, "absorption_of_a_small_sphere_in_water_um2_per_um3": {"400 to 700 nm": 7.1, "700 to 1350 nm": 1.8}, "mean_interband_ε2_from_800_to_2500_nm": 9.7}, "structure": {"cell": {"a": 12.251, "b": 4.275, "c": 8.936, "beta": 118.4}, "sites": [["Bi", "4i", 0.2363, 0, 0.3721], ["Sb", "4i", 0.0326, 0, 0.7343], ["Sb", "4i", 0.3918, 0, 0.019]], "relaxed_in": "r²SCAN+rVV10", "starting_structure": "a calculated one from the Open Quantum Materials Database"}, "ground_state": {"method": "r²SCAN+rVV10", "program": "dft", "energy_above_hull_meV_per_atom": 57, "magnetic_order": "none"}, "notes_on_the_results": {"notes": ["In this method it is a semimetal, whose few free carriers depend on how the Fermi level is smeared. Their plasma energy comes out about 0.3 eV (0.4 perpendicular to the bc plane, 0.2 along c and 0.2 along b), which is too rough to count as a value, and the plasmon gets none either.", "Up to 8 eV, the mean ε₂ of the transitions between bands has a local peak of 31 at 2.6 eV. It is already over 1 at 0.3 eV, the lowest energy that is looked at, so no onset is given.", "At 633 nm, by axis, ε is 18 + 19i at 8° from a, 25 + 36i along b and 28 + 26i nearly perpendicular to the ab plane. Depending on the polarisation, the reflectance runs from 48 to 59%, a contrast of 10 points by the unrounded values.", "The absorption of a small sphere of it in water has no strong, clear peak between 0.5 and 5 eV, but rises to 75 μm² per μm³ by 5 eV. The sphere's plasmon needs ε₁ near −3.5 and a small ε₂.", "From 2.66 eV to 3.55 eV, ε₁ is negative for one polarisation and positive for another. But to count as hyperbolic it has to be larger in size than ε₂ in both, and no such range is 0.05 eV wide. Within that stretch it comes nearest at 2.96 eV, where ε is −7.5 + 27i along b and 5.8 + 22i at 5° from a.", "The remaining notes are on the crystal's structure and ground state.", "Another structure of this formula, one built by analogy with a form of Y₃Bi₂Sb, in space group Cm, lies 49 meV per atom below the crystal.", "The ground state's bands, in r²SCAN+rVV10, touch or overlap only slightly, and that functional can close a real gap.", "Spin–orbit coupling takes the ground state's density of states at the Fermi level from 0.02 to 0.05 per eV per atom."]}, "run_times": {"this_property": ["r²SCAN+rVV10 single point with independent-particle optics (6 atoms, 180 k-points, 90-point k-mesh for the optics, 100 bands, k·p interpolation between the k-points): 1.7 min on 4 vCPUs (Intel Xeon)."]}}